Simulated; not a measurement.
{"formula": "In2Pa2S5", "space_group": "Cmce", "property": "Bader charges", "method": {"name": "r²SCAN+rVV10, with Bader's analysis of the density", "program": "our DFT code", "known_error": "In our tests on over 100 crystals, our DFT code's and VASP's mean charges of an element differed by 0.01 e in the median, and by about 0.3 e at most, in perchlorates, where our DFT code's match a calculation with all the electrons."}, "notes": ["A Bader charge is not an oxidation state: in a salt it's usually smaller, and in an alloy it also counts how the atoms share the space.", "Our own script averages the atoms' charges, and gives any maximum of the density on a bond between two like atoms of a non-metal or metalloid to those atoms.", "Electrons between the atoms, as in an electride, count as an atom's unless the density has a maximum there.", "The values leave out spin–orbit coupling.", "The remaining notes are on the crystal's structure and ground state.", "Few compounds of Pa have been made, so a missing competing phase is likelier than usual.", "A partly filled 5f shell has several states in r²SCAN, and a calculation can end in one that is up to 0.1 eV per atom above the lowest, with another gap and another ranking of the magnetic orders.", "r²SCAN puts the filled 5f levels of protactinium too high and the empty ones too low, which can close a gap, and then makes its magnetic order unreliable.", "r²SCAN+rVV10 can give a metal moments that are too large, or that the real one lacks, and can choose the wrong order."], "caution": "The crystal's structure or ground state is in some doubt; see the notes after the results.", "structure": {"cell": {"a": 15.43, "b": 7.557, "c": 7.543}, "sites": [["In", "8d", 0.203, 0, 0], ["Pa", "8f", 0, 0.1588, 0.3414], ["S", "4a", 0, 0, 0], ["S", "16g", 0.113, 0.148, 0.6477]], "relaxed_in": "r²SCAN+rVV10", "starting_structure": "a calculated one from the Alexandria database"}, "values": {"mean_charges_e": {"In": 0.71, "Pa": 2.13, "S": -1.13}, "mean_basin_volumes_Å3": {"In": 28.2, "Pa": 18.8, "S": 25.2}}, "ground_state": {"method": "r²SCAN+rVV10", "program": "our DFT code", "energy_above_hull_meV_per_atom": 102, "magnetic_order": "ferromagnetic", "kind_of_order_is_decided_in_this_method": false}, "notes_on_the_results": {"notes": ["The remaining notes are on the crystal's structure and ground state.", "The ground state's moments on protactinium are the spins alone, without the orbital moments that spin–orbit coupling brings. The real moments on protactinium, and their order, may be quite different, or they may vanish.", "The magnetic order is undecided, since the lowest states are too close to rank with confidence.", "Spin–orbit coupling takes the ground state's density of states at the Fermi level from 0.20 to 0.44 per eV per atom."]}, "run_times": {"this_property": ["Our DFT code, r²SCAN+rVV10 single point with Bader charges (18 atoms, 256 k-points, spin-polarised): 2.8 min on 16 vCPUs (Intel Xeon)."]}}